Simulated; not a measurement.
{"formula": "La3TiBi5", "space_group": "P6_3/mcm", "property": "surface energy and work function", "of": {"face": "(1 0 -1 0)", "termination": "La, with Bi at 0.41 Å beneath it as cut"}, "method": {"name": "r²SCAN+rVV10 on a slab", "program": "dft", "known_error": "In our r²SCAN tests, work functions were 0.2 eV too low on average and up to 0.7 (37 faces of 16 crystals), and five elements' mean surface energies within 21% of measurement; compounds' are untested."}, "notes": ["The surface stress is rough: in our test on one face of a metal, it went from 0.8 to 1.9 N/m with the mesh and the thickness.", "The cut breaks 19.1 La–Bi (3.44 to 3.59 Å) and 6.4 La–La (3.97 Å) bonds per nm², for the two new faces together.", "The slab is bare and stoichiometric. A learned potential (PET-OMat) chose its cut and starting positions, from which r²SCAN+rVV10 relaxed it. A reconstruction may have been missed, and no other thickness was tried.", "The values leave out spin–orbit coupling."], "caution": "Some of these results are doubtful; see the notes after them.", "structure": {"cell": {"a": 9.751, "c": 6.455}, "sites": [["La", "6g", 0.3813, 0, 0.25], ["Ti", "2b", 0, 0, 0], ["Bi", "4d", "1/3", "2/3", 0], ["Bi", "6g", 0.7496, 0, 0.25]], "relaxed_in": "r²SCAN+rVV10", "starting_structure": "a measured one from the Crystallography Open Database", "slab": {"atoms": 36, "thickness_A": 16.9, "surface_cell": {"a": 6.45, "b": 9.75, "gamma": 90.0}}}, "values": {"surface_energy_J_per_m2": 0.7, "work_function_eV": 3.33, "tensile_surface_stress_averaged_over_directions_N_per_m": 0.5, "outer_atoms_move_out_from_slab_middle_A": {"La": -0.28}}, "ground_state": {"method": "r²SCAN+rVV10", "program": "dft", "energy_above_hull_meV_per_atom": 0, "magnetic_order": "none"}, "notes_on_the_results": {"notes": ["The final run, on a finer mesh than the relaxation's, leaves forces of up to 0.09 eV/Å, so the moves are rough."]}, "run_times": {"this_property": ["The learned potential PET-OMat, first guess at the structure, which DFT may not use (18 atoms): 9 s on 4 vCPUs (AMD EPYC).", "The learned potential PET-OMat, screening and relaxations of candidate slabs, 4 runs: from 49 s (at most 112 atoms, 1 face) to 4.3 min (at most 112 atoms, 11 faces) on 16 vCPUs (AMD EPYC), summing to 7.4 min.", "r²SCAN+rVV10 relaxation in a fixed cell, 6 runs (cell with vacuum): from 48 s (36 atoms, 16 k-points, 5 steps) to 9.0 min (108 atoms, 8 k-points, 8 steps) on 16 vCPUs (AMD EPYC), summing to 22 min.", "r²SCAN+rVV10 relaxation in a fixed cell (108 atoms, 8 k-points, cell with vacuum, 7 steps): 4.2 min on 32 vCPUs (AMD EPYC).", "r²SCAN+rVV10 single point, 13 runs: from 19 s (18 atoms, 396 k-points) to 7.1 min (108 atoms, 18 k-points, cell with vacuum) on 16 vCPUs (AMD EPYC), summing to 31 min.", "Together these used 18 vCPU-hours.", "These runs were for 7 cuts of its faces together."]}}